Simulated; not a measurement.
{"material": "amorphous SiO₂/largely crystalline HfO₂ with an oxide layer of 75% Tl and 25% Al", "family": "dipole layers between amorphous silica and largely crystalline hafnia", "design": {"dopant": "Al", "codopant": "Tl", "share": 75}, "added_cations_1e14_per_cm2": {"Al": 1.81, "Tl": 5.44}, "method": "Learned potentials made this structure. NEP89 quenched the two films, and PET-MAD relaxed them, and then, with every mass set to 25 u, melted the middle of the stack at 5000 K, held it at 3200 K for 4.5 ps, cooled it to 1400 K in 9 ps and then to 100 K, and relaxed it. r²SCAN at 500 eV (PAW, Γ point, dipole correction) then relaxed it for up to 12 steps, towards 0.12 eV/Å. Atoms tagged 0 stayed where the potentials put them, and those tagged 2 moved as one body. The undoped stacks' and crystalline oxides' values were calculated beforehand in the DFT code, with the same PAW files. A threshold shift is the vacuum step of a blank, which is the same stack with a layer of HfO₂, less this stack's.", "check_against_measurements": "This method missed its check: for six elements, differences between mean shifts were 0.32 V off, where 0.25 was allowed and predicting no change gives 0.44. That supports a large change's direction, and not its size. The other quantities are unchecked. Measured with Al alone, in other stacks: +40 mV for each 10¹⁴/cm² (Suarez-Segovia et al., IEEE Electron Device Letters), and +0.12 V for 0.56 nm of its oxide (Zheng et al., IEEE Transactions on Electron Devices, 2022). No measured shift was compared for Tl.", "limits": "There is no silicon channel, gate metal or fixed charge, and the layer was put at the interface by hand. The potentials have no explicit long-range electrostatics. PET-MAD's energies favour large dipoles more than r²SCAN's do, so it probably exaggerates differences between layers. The slab's free faces can set its gap. The melt's height is fixed by an assumed volume for each oxide, which the added thickness mostly repeats.", "note": "This is one small glass. Its step scatters from glass to glass by 0.6 to 1.2 V, depending on the layer, so only the mean of many is a prediction. A state's shares are as the DFT code divides it among the atoms, and another division would give other shares.", "zero_of_the_shifts": "The blank only adds HfO₂ to HfO₂, which should shift nothing, yet its vacuum step lies 0.26 ± 0.05 V from that of the stack with no layer, for an unknown cause. So the zero of these shifts is unsure by about that much, and those from the blank were mostly more negative than the measured ones.", "threshold_shift_of_all_cells_V": {"mean": -1.077, "standard_error": 0.091, "cells": 123, "mean_from_the_stack_with_no_layer": -0.815}, "r2SCAN": {"vacuum_step_hafnia_less_silica_eV": -0.553, "slab_gap_eV": 3.461, "highest_filled_state_shares": {"Si": 0.04, "O": 0.6, "Hf": 0.0, "Tl": 0.37, "Al": 0.0}, "lowest_empty_state_shares": {"Si": 0.02, "O": 0.31, "Hf": 0.05, "Tl": 0.62, "Al": 0.0}, "threshold_shift_V": -0.069, "largest_force_left_eV_per_angstrom": 0.101, "dopants": {"Al": {"effective_coordination_number": 4.44, "oxygen_bond_angstrom": 1.792, "share_of_its_oxygens_on_Si": 0.38, "share_of_its_oxygens_on_Hf": 0.75}, "Tl": {"effective_coordination_number": 3.59, "oxygen_bond_angstrom": 2.661, "share_of_its_oxygens_on_Si": 0.94, "share_of_its_oxygens_on_Hf": 0.28}}, "Si_O_Si_bridges": 41, "oxygens_on_one_Si": 14, "O_O_bonds": 0}, "structure_from_the_learned_potentials": {"cell_angstrom": [10.5, 10.5, 29.0], "elements": "Si O O Si Si O O O O Si O O O Si O Si O Si O O O O Si O Si Si Si Si O O Si O O O Si Si Si Si O O O O Si O O O Si O O O O O O O O Si O O O O O O O O O Si O Si O Si O Si O O O Hf O O Hf O Hf Hf Hf O O Hf Hf O Hf O O O Hf O Hf O O O O O Hf Hf O O Hf O Hf O O O O O O Hf Hf O O Hf O O O O O Hf O Hf O O O Hf O Hf O O O Hf Hf O O Hf O O O O O O O O O Tl Al Tl Tl Al Tl Tl O Tl", "tags": "01111010111010101101110001110011001101001000010100111111110111100010000121221121212121122221121111212221221111211112212212112222221221121211212111111111111111", "positions_angstrom": [[6.169, 8.598, 8.449], [0.68, 9.763, 11.85], [9.711, 3.187, 9.572], [9.892, 9.901, 10.864], [8.918, 7.052, 13.867], [3.147, 6.063, 6.69], [4.098, 5.576, 13.555], [7.966, 6.501, 5.946], [5.191, 8.253, 9.705], [7.545, 8.601, 11.97], [9.652, 7.267, 15.284], [3.481, 0.656, 8.109], [6.046, 5.761, 11.786], [1.668, 5.991, 7.38], [6.149, 9.406, 11.791], [1.436, 3.488, 6.081], [1.447, 8.482, 14.018], [0.4, 0.521, 16.554], [7.749, 8.847, 8.64], [6.776, 3.608, 13.114], [5.22, 1.28, 10.095], [1.706, 7.424, 11.412], [9.06, 3.06, 6.426], [9.16, 4.525, 7.071], [2.323, 1.757, 8.297], [9.914, 4.001, 10.982], [4.448, 6.072, 12.081], [1.888, 6.141, 10.44], [2.502, 4.258, 5.068], [5.231, 5.897, 5.29], [8.759, 7.831, 9.384], [8.44, 4.714, 11.208], [0.892, 1.212, 8.819], [1.892, 6.64, 8.86], [4.73, 8.934, 11.117], [7.34, 4.925, 12.411], [6.396, 6.218, 6.434], [0.887, 8.238, 12.529], [6.425, 4.864, 7.371], [9.197, 1.808, 7.46], [7.633, 8.029, 13.488], [5.918, 7.503, 7.289], [6.14, 3.351, 6.794], [2.119, 2.193, 6.745], [5.834, 2.175, 7.863], [2.871, 2.302, 9.786], [3.899, 4.96, 5.717], [3.637, 10.163, 11.07], [10.445, 3.09, 5.486], [4.702, 3.563, 6.045], [10.013, 7.379, 12.698], [1.702, 10.018, 16.378], [0.645, 5.109, 10.687], [8.226, 5.617, 13.639], [3.357, 5.546, 10.917], [3.768, 1.376, 10.873], [3.713, 2.051, 12.288], [9.317, 0.638, 9.998], [7.493, 2.953, 5.911], [4.263, 7.72, 12.069], [7.922, 7.52, 10.775], [10.069, 8.654, 9.836], [10.289, 3.047, 12.187], [9.209, 6.753, 8.278], [0.376, 6.528, 6.459], [5.028, 0.92, 8.528], [8.666, 9.753, 11.904], [9.854, 1.72, 8.942], [5.696, 10.062, 8.028], [9.309, 6.097, 6.829], [1.32, 4.409, 7.44], [3.091, 5.546, 16.712], [7.338, 10.151, 22.115], [3.901, 0.539, 18.246], [2.084, 2.415, 23.88], [5.588, 3.787, 22.405], [8.965, 6.268, 20.031], [7.23, 0.641, 18.206], [3.84, 6.37, 23.508], [0.496, 8.445, 18.081], [2.088, 3.785, 22.407], [2.24, 9.908, 18.589], [9.087, 9.037, 22.408], [0.391, 0.636, 18.208], [5.591, 5.225, 23.931], [7.312, 2.119, 19.764], [0.232, 7.32, 19.818], [7.337, 7.625, 21.923], [0.34, 6.372, 23.508], [0.335, 7.624, 21.923], [9.088, 7.666, 23.881], [5.601, 0.944, 20.103], [8.943, 4.783, 18.452], [5.59, 10.475, 23.93], [0.838, 8.108, 15.966], [4.706, 5.414, 16.512], [9.128, 8.802, 20.135], [0.322, 5.744, 18.481], [2.085, 7.665, 23.883], [0.544, 1.938, 15.845], [2.087, 9.036, 22.409], [7.34, 6.372, 23.507], [3.833, 7.624, 21.924], [3.842, 8.539, 18.349], [0.338, 1.122, 23.505], [0.338, 10.15, 22.117], [0.384, 2.045, 19.85], [5.408, 6.19, 19.756], [2.046, 8.748, 20.246], [7.311, 5.915, 18.146], [0.334, 2.374, 21.921], [5.63, 3.52, 20.265], [3.121, 5.594, 18.377], [5.555, 4.632, 18.377], [5.566, 9.951, 18.723], [9.088, 10.475, 23.931], [3.832, 2.374, 21.922], [7.23, 7.278, 19.737], [0.34, 4.901, 22.118], [2.089, 10.474, 23.932], [5.592, 8.712, 20.303], [5.585, 2.417, 23.876], [1.928, 6.218, 20.355], [3.655, 7.214, 19.871], [2.091, 5.224, 23.932], [3.838, 1.123, 23.506], [9.085, 2.417, 23.877], [3.838, 4.9, 22.117], [5.586, 7.666, 23.879], [9.088, 3.788, 22.405], [2.118, 4.376, 16.179], [7.339, 1.123, 23.504], [3.837, 10.15, 22.118], [7.242, 3.41, 18.209], [4.198, 3.192, 18.167], [5.588, 9.038, 22.407], [3.893, 2.116, 19.753], [7.334, 2.376, 21.92], [9.085, 0.981, 19.87], [8.89, 9.972, 18.444], [9.089, 5.225, 23.931], [9.128, 3.504, 20.132], [7.339, 4.902, 22.115], [9.588, 10.095, 16.373], [2.114, 0.946, 19.979], [9.534, 4.215, 16.587], [2.396, 6.938, 16.201], [0.816, 3.309, 18.35], [7.249, 8.67, 18.259], [7.33, 1.681, 11.746], [1.702, 4.81, 19.191], [1.769, 3.955, 13.198], [2.255, 0.673, 13.733], [0.645, 3.547, 16.603], [4.773, 3.338, 14.501], [8.126, 2.654, 15.254], [2.163, 3.509, 20.329], [4.99, 7.538, 15.005]]}, "structure_after_r2SCAN": {"cell_angstrom": [10.5, 10.5, 29.0], "elements": "Si O O Si Si O O O O Si O O O Si O Si O Si O O O O Si O Si Si Si Si O O Si O O O Si Si Si Si O O O O Si O O O Si O O O O O O O O Si O O O O O O O O O Si O Si O Si O Si O O O Hf O O Hf O Hf Hf Hf O O Hf Hf O Hf O O O Hf O Hf O O O O O Hf Hf O O Hf O Hf O O O O O O Hf Hf O O Hf O O O O O Hf O Hf O O O Hf O Hf O O O Hf Hf O O Hf O O O O O O O O O Tl Al Tl Tl Al Tl Tl O Tl", "tags": "01111010111010101101110001110011001101001000010100111111110111100010000121221121212121122221121111212221221111211112212212112222221221121211212111111111111111", "positions_angstrom": [[6.169, 8.598, 8.449], [0.64, 9.808, 11.848], [9.721, 3.185, 9.57], [9.861, 9.91, 10.866], [8.871, 7.047, 13.787], [3.147, 6.063, 6.69], [4.08, 5.532, 13.52], [7.966, 6.501, 5.946], [5.192, 8.205, 9.684], [7.5, 8.632, 11.96], [9.614, 7.168, 15.205], [3.481, 0.656, 8.109], [5.962, 5.821, 11.675], [1.668, 5.991, 7.38], [6.08, 9.401, 11.778], [1.436, 3.488, 6.081], [1.451, 8.486, 13.969], [0.326, 0.414, 16.405], [7.749, 8.847, 8.64], [6.671, 3.641, 12.914], [5.156, 1.268, 10.105], [1.661, 7.455, 11.378], [9.06, 3.06, 6.426], [9.16, 4.525, 7.071], [2.323, 1.757, 8.297], [9.822, 4.072, 10.948], [4.373, 6.061, 12.047], [1.827, 6.153, 10.44], [2.502, 4.258, 5.068], [5.231, 5.897, 5.29], [8.745, 7.825, 9.39], [8.332, 4.778, 11.033], [0.892, 1.212, 8.819], [1.892, 6.64, 8.86], [4.691, 8.88, 11.073], [7.252, 4.972, 12.26], [6.396, 6.218, 6.434], [0.855, 8.285, 12.492], [6.425, 4.864, 7.371], [9.197, 1.808, 7.46], [7.6, 8.063, 13.475], [5.918, 7.503, 7.289], [6.14, 3.351, 6.794], [2.119, 2.193, 6.745], [5.834, 2.175, 7.863], [2.845, 2.291, 9.8], [3.899, 4.96, 5.717], [3.578, 10.073, 10.961], [10.445, 3.09, 5.486], [4.702, 3.563, 6.045], [9.967, 7.44, 12.645], [1.642, 9.924, 16.255], [0.565, 5.148, 10.663], [8.158, 5.634, 13.483], [3.278, 5.527, 10.91], [3.683, 1.278, 10.865], [3.571, 1.813, 12.337], [9.306, 0.635, 9.975], [7.493, 2.953, 5.911], [4.19, 7.708, 12.053], [7.888, 7.542, 10.778], [10.043, 8.655, 9.849], [10.063, 3.173, 12.231], [9.209, 6.753, 8.278], [0.376, 6.528, 6.459], [5.028, 0.92, 8.528], [8.602, 9.799, 11.878], [9.854, 1.72, 8.942], [5.696, 10.062, 8.028], [9.309, 6.097, 6.829], [1.32, 4.409, 7.44], [3.018, 5.417, 16.58], [7.24, 10.005, 21.976], [3.799, 0.426, 18.12], [1.986, 2.27, 23.742], [5.49, 3.641, 22.266], [8.864, 6.131, 19.882], [7.129, 0.527, 18.074], [3.742, 6.224, 23.369], [0.45, 8.324, 17.946], [1.99, 3.64, 22.269], [2.142, 9.797, 18.476], [8.989, 8.891, 22.269], [0.298, 0.536, 18.058], [5.493, 5.079, 23.792], [7.22, 1.982, 19.631], [0.139, 7.187, 19.684], [7.238, 7.479, 21.785], [0.242, 6.226, 23.369], [0.237, 7.478, 21.784], [8.99, 7.521, 23.742], [5.501, 0.815, 19.976], [8.842, 4.658, 18.305], [5.492, 10.329, 23.792], [0.803, 7.988, 15.877], [4.636, 5.259, 16.384], [9.041, 8.666, 19.976], [0.231, 5.619, 18.348], [1.987, 7.519, 23.744], [0.499, 1.826, 15.689], [1.989, 8.89, 22.27], [7.242, 6.226, 23.368], [3.735, 7.478, 21.786], [3.745, 8.423, 18.219], [0.24, 0.977, 23.367], [0.24, 10.004, 21.978], [0.283, 1.928, 19.71], [5.313, 6.061, 19.616], [1.95, 8.611, 20.114], [7.219, 5.803, 17.99], [0.236, 2.228, 21.782], [5.534, 3.386, 20.126], [3.025, 5.482, 18.233], [5.484, 4.491, 18.27], [5.468, 9.837, 18.603], [8.99, 10.329, 23.792], [3.733, 2.228, 21.783], [7.135, 7.153, 19.589], [0.242, 4.755, 21.979], [1.991, 10.328, 23.793], [5.495, 8.575, 20.162], [5.487, 2.271, 23.738], [1.834, 6.081, 20.226], [3.558, 7.086, 19.734], [1.993, 5.078, 23.794], [3.74, 0.977, 23.367], [8.987, 2.271, 23.738], [3.74, 4.754, 21.979], [5.488, 7.52, 23.74], [8.99, 3.642, 22.266], [2.047, 4.252, 16.037], [7.241, 0.977, 23.365], [3.739, 10.004, 21.979], [7.167, 3.286, 18.09], [4.102, 3.073, 18.036], [5.489, 8.892, 22.268], [3.786, 1.989, 19.614], [7.235, 2.23, 21.782], [8.993, 0.846, 19.726], [8.786, 9.862, 18.297], [8.991, 5.079, 23.792], [9.047, 3.369, 19.988], [7.241, 4.756, 21.976], [9.504, 9.999, 16.231], [2.004, 0.816, 19.861], [9.466, 4.094, 16.44], [2.369, 6.821, 16.049], [0.742, 3.19, 18.209], [7.154, 8.553, 18.121], [7.305, 1.746, 11.552], [1.615, 4.689, 19.053], [1.767, 3.553, 13.113], [3.427, -0.021, 14.125], [0.577, 3.425, 16.472], [4.776, 3.299, 14.444], [8.309, 2.634, 14.796], [2.064, 3.382, 20.188], [5.063, 7.319, 15.008]]}, "run_times": ["melt and quench of 2 cells with the learned potential PET-MAD, 64 runs (158 atoms): 2,006 to 5,754 s each on 4 vCPUs (AMD EPYC, Intel Xeon).", "r²SCAN relaxation, 123 runs (158 atoms): 98 to 1,261 s each on 16 vCPUs (AMD EPYC, Intel Xeon).", "HSE06 single point, 4 runs (158 atoms): 378 to 661 s each on 16 vCPUs (AMD EPYC, Intel Xeon)."]}